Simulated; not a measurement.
{"formula": "Ni2RhAu", "space_group": "P4/mmm", "property": "band gap", "method": {"name": "HSE06, without phonons or spin–orbit coupling", "program": "dft", "known_error": "In our tests HSE06 closed several narrow gaps, of up to 0.3 eV, and an optical one of 0.75 eV. A zero can also be false where the real crystal has a lower symmetry."}, "notes": ["The remaining notes are on the crystal's structure and ground state.", "The magnetic orders were compared without spin–orbit coupling, which is strong on Rh, and can change which is lowest.", "r²SCAN can give a metal moments that are too large, or that the real one lacks, and can choose the wrong order."], "caution": "The crystal's structure or ground state is in some doubt; see the notes after the results.", "structure": {"cell": {"a": 2.711, "c": 7.216}, "sites": [["Ni", "2g", 0, 0, 0.2349], ["Rh", "1c", 0.5, 0.5, 0], ["Au", "1d", 0.5, 0.5, 0.5]], "relaxed_in": "r²SCAN", "starting_structure": "a calculated one from the Alexandria database"}, "values": {"band_gap_eV": 0.0}, "ground_state": {"method": "r²SCAN", "program": "dft", "energy_above_hull_meV_per_atom": 74, "band_gap_eV": 0.0, "band_gap_with_spin_orbit_eV": 0.0, "magnetic_order": "ferromagnetic", "kind_of_order_is_decided_in_this_method": false}, "notes_on_the_results": {"notes": ["Neither spin has a gap at the Fermi level in HSE06.", "The remaining notes are on the crystal's structure and ground state.", "The magnetic order is undecided, since the lowest states are too close to rank with confidence."]}, "run_times": {"this_property": ["HSE06 single point with band energies (4 atoms, 288 k-points, bands at 5 k-points, spin-polarised): 1.9 min on 16 vCPUs (AMD EPYC).", "HSE06 single point (4 atoms, 288 k-points, spin-polarised): 46 s on 16 vCPUs (AMD EPYC).", "Together these used 43 vCPU-minutes."]}}